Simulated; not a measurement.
{"formula": "V3CoNi4", "space_group": "I4/mmm", "property": "plasma frequency and Fermi velocity", "method": {"name": "r²SCAN", "program": "The DFT code and BoltzTraP2 26.3.1", "known_error": "In our tests on 28 metals, its plasma frequencies missed the measured ones by 13% in the median and were mostly too high, most of all in the magnets Fe and FeSn, at 1.7 and 2.6 times the measured."}, "notes": ["BoltzTraP2 interpolated the bands from 1380 irreducible k-points. The sums over the Fermi surface are at 300 K, without spin–orbit coupling. The plasma frequency is Drude's, unscreened. All electrons are taken to have one mean free path λ, which isn't calculated. Correlations that make electrons heavier are left out.", "These are the figures of the magnetic order that is given, and can change much with that order.", "The remaining notes are on the crystal's structure and ground state.", "r²SCAN puts the magnetic metals Cr, Fe and Co too low in energy beside many of their compounds, so one that has been made can seem unstable, most of all where that element is among its competing phases.", "r²SCAN can give a metal moments that are too large, or that the real one lacks, and can choose the wrong order."], "values": {"plasma_frequency_eV": 3.87, "rms_fermi_velocity_1e5_m_per_s": 3.3, "resistivity_times_mean_free_path_1e-16_ohm_m2": 12.2, "lowest_plasma_frequency_eV": 2.74, "highest_plasma_frequency_eV": 4.33, "resistivity_times_mean_free_path_along_best_axis_1e-16_ohm_m2": 10.1, "resistivity_times_mean_free_path_along_worst_axis_1e-16_ohm_m2": 21.0, "spin_polarisation_of_current_percent": -12}, "structure": {"cell": {"a": 3.496, "c": 14.782}, "sites": [["V", "2a", 0, 0, 0], ["V", "4e", 0, 0, 0.2529], ["Co", "2b", 0, 0, 0.5], ["Ni", "8g", 0, 0.5, 0.1212]], "relaxed_in": "r²SCAN", "starting_structure": "a calculated one from the Alexandria database"}, "ground_state": {"method": "r²SCAN", "program": "dft", "energy_above_hull_meV_per_atom": 52, "magnetic_order": "ferrimagnetic"}, "notes_on_the_results": {"notes": ["The plasma frequency is 4.33 eV in the ab plane and 2.74 along c, with a root mean square of 3.87.", "The resistivity times λ is 10.1 × 10⁻¹⁶ Ω m² in the ab plane and 21.0 along c, with a harmonic mean of 12.2.", "The mean plasma frequency is 2.56 eV for the majority spin and 2.90 eV for the minority spin, which add in squares. In these sums the two spins have 0.31 and 0.28 states per eV and atom, with root-mean-square velocities of 3.01 and 3.60 × 10⁵ m/s. With one relaxation time, the current's spin polarisation is 12%, in favour of the minority spin."]}, "run_times": {"this_property": ["r²SCAN single point with band energies, 9 runs (8 atoms, 1,125 k-points, spin-polarised): from 16 s to 24 s (both of those: bands at 320 k-points) on 16 vCPUs (AMD EPYC), summing to 3.0 min.", "BoltzTraP2, band interpolation and Boltzmann transport, 4 runs (8 atoms, 14 bands): from 6 s (87 irreducible k-points) to 22 s (1,380 irreducible k-points) on 4 vCPUs (AMD EPYC), summing to 44 s.", "Together these used 51 vCPU-minutes."]}}